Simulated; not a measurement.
{"formula": "YMg2Pd5", "space_group": "I4/mmm", "property": "electric field gradients and quadrupole couplings", "method": {"name": "r²SCAN", "program": "our DFT code", "known_error": "In our tests on 74 crystals, 83 quadrupole couplings of various elements lay typically 10% from the measured ones, and within 25% four times in five, though small ones can be far off."}, "notes": ["The gradients are for atoms at rest. Vzz is the tensor's principal value of largest size. A coupling is the size of eQVzz/h, for the isotope's tabulated quadrupole moment Q (Stone, IAEA, INDC(NDS)-0833, 2021). A site's number counts its element's sites in the structure's order."], "caution": "Some of these results are doubtful; see the notes after them.", "structure": {"cell": {"a": 4.199, "c": 14.925}, "sites": [["Y", "2a", 0, 0, 0], ["Mg", "4e", 0, 0, 0.2519], ["Pd", "2b", 0, 0, 0.5], ["Pd", "8g", 0, 0.5, 0.1358]], "relaxed_in": "r²SCAN", "starting_structure": "a calculated one from the Alexandria database"}, "values": {"sites": {"Y": {"Vzz_1e21_V_per_m2": -1.72, "asymmetry": 0.0}, "Mg": {"Vzz_1e21_V_per_m2": -0.47, "asymmetry": 0.0, "Vzz_axis": "along c", "isotope": "25Mg", "quadrupole_coupling_size_MHz": 2.26, "highest_NQR_line_MHz": 0.678}, "Pd1": {"Vzz_1e21_V_per_m2": -11.1, "asymmetry": 0.0, "isotope": "105Pd", "quadrupole_coupling_size_MHz": 178, "highest_NQR_line_MHz": 53.3}, "Pd2": {"Vzz_1e21_V_per_m2": -7.29, "asymmetry": 0.76, "isotope": "105Pd", "quadrupole_coupling_size_MHz": 116, "highest_NQR_line_MHz": 32.0}}}, "ground_state": {"method": "r²SCAN", "program": "our DFT code", "energy_above_hull_meV_per_atom": 24, "magnetic_order": "none"}, "notes_on_the_results": {"notes": ["The gradient at Pd1 and Pd2 is what is left of large parts that cancel. In our repeats of gradients over 0.3 × 10²¹ V/m² that passed our other checks, our DFT code's and VASP's sizes differed by over a quarter at 3 of 36 sites of Pd and 12 of 55 of Pt.", "At Y, Pd1 and Pd2, a coarser mesh of k-points may change the gradient by up to a quarter, or by 0.04 × 10²¹ V/m² where it is small."]}, "run_times": {"this_property": ["Our DFT code, r²SCAN single point with electric field gradients (8 atoms, 3,087 k-points): 22 s on 16 vCPUs (Intel Xeon).", "Our DFT code, r²SCAN single point with electric field gradients (8 atoms, 1,728 k-points): 25 s on 4 vCPUs (AMD EPYC).", "Together these used 7.5 vCPU-minutes."]}}